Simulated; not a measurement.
{"formula": "Ti4TaMo", "space_group": "C2/m", "property": "orbital make-up of the electronic states", "method": {"name": "r²SCAN, with Löwdin's projections of the states", "program": "our DFT code", "known_error": "In our tests on 61 crystals, our DFT code and VASP agreed within 0.05 eV on a centre and 1 point on a share nine times in ten, but another choice of orbitals often changes a share by 10 to 60% of itself, and typically moves a centre by 0.1 eV, or by 0.3 for an early metal's d and 0.7 for a metal's p."}, "notes": ["Our DFT code projects the states on free atoms' orbitals, made orthogonal by Löwdin's method, and our own script averages over energy, so counts and shares are approximate.", "A shell's centre is the mean energy of the middle 80% of its filled states, over all its element's atoms, and its marks are the means around their 10% and 90% points. Its count includes its share of the bonds, so a formally empty shell has one too.", "Energies are from the Fermi level, and states are counted down to −17 eV. A shell may have gaps between its marks, so its centre is a mean and needn't be a level. Weight in a distant band can pull a mark far out, and the centre too.", "Densities of states are of both spins, and are converged to about 5%, except beside narrow peaks and in dips. Those at the Fermi level are averaged over about 0.1 eV, so beside a steep edge they take in its tail.", "The rest of the states lies in shells that aren't named, such as most elements' outer s, or in no orbital, as between the atoms. Most metals' empty p shells aren't projected on, so their neighbours' counts and shares take in part of that weight.", "These states are calculated without spin–orbit coupling, which would split Ta 5d."], "caution": "The crystal's structure or ground state is in some doubt; see the notes after the results.", "structure": {"cell": {"a": 9.658, "b": 4.556, "c": 5.59, "beta": 124.65}, "sites": [["Ti", "4i", 0.3065, 0, 0.6599], ["Ti", "4i", 0.3465, 0, 0.188], ["Ta", "2a", 0, 0, 0], ["Mo", "2c", 0, 0, 0.5]], "relaxed_in": "r²SCAN", "starting_structure": "a calculated one from the Alexandria database"}, "values": {"filled_shells": {"Ti 3d": {"electrons_per_atom": 2.9, "centre_eV": -1.28, "lower_mark_eV": -2.9, "upper_mark_eV": -0.2}, "Ta 5d": {"electrons_per_atom": 4.1, "centre_eV": -1.63, "lower_mark_eV": -3.0, "upper_mark_eV": -0.4}, "Mo 4d": {"electrons_per_atom": 5.6, "centre_eV": -1.7, "lower_mark_eV": -3.1, "upper_mark_eV": -0.6}}, "states_at_the_fermi_level_per_eV_per_atom": 1.19, "mean_states_per_eV_per_atom_in_ranges_from_the_fermi_level": {"−1.5 to 0 eV": 1.5, "−0.3 to 0 eV": 1.26, "0 to 0.3 eV": 1.17, "0 to 1.5 eV": 0.93}, "shares_at_the_fermi_level_percent": {"Ti 3d": 64, "Ta 5d": 14, "Mo 4d": 7, "the rest": 14}, "states_at_the_fermi_level_per_eV_per_atom_of_its_element": {"Ti 3d": 1.15, "Ta 5d": 1.0, "Mo 4d": 0.51}}, "ground_state": {"method": "r²SCAN", "program": "our DFT code", "energy_above_hull_meV_per_atom": 46, "magnetic_order": "antiferromagnetic", "kind_of_order_is_decided_in_this_method": false}, "notes_on_the_results": {"notes": ["Within 1.5 eV of the Fermi level the density of states, per eV and atom and averaged over about 0.1 eV, is highest (2.10) at −1.20 eV. It stays above half of that from −1.43 to +0.53 eV. Within 1.5 eV of the Fermi level it is lowest (0.52) at +1.30 eV.", "The remaining notes are on the crystal's structure and ground state.", "The magnetic order is undecided, since the lowest states are too close to rank with confidence. Only some starts reach its moments, and DFT often gives such a metal moments that the real one lacks, so this one's may not be real."]}, "run_times": {"this_property": ["Our DFT code, r²SCAN single point with density of states (12 atoms, 9×9×9 k-mesh, 16×16×16 k-mesh for the density of states, spin-polarised): 3.4 min on 16 vCPUs (AMD EPYC)."]}}